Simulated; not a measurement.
{"formula": "AlAs", "space_group": "F-43m", "property": "relaxed structure and ground state", "method": {"name": "r²SCAN+rVV10", "program": "dft", "in_general": "The crystal is relaxed with density functional theory in a plane-wave PAW code, using r²SCAN+rVV10, with spin. That is r²SCAN, a meta-GGA functional, with the nonlocal rVV10 term for dispersion forces. DFT starts from a learned potential's guess (PET-MAD or PET-OMat) where that lies near the starting structure, and from the starting structure too where the guess goes far. A few collinear magnetic orders are tried wherever a moment survives, and the relaxation keeps the starting symmetry unless such an order lowers it. All this is at 0 K, for perfectly ordered crystals, without zero-point energy, spin–orbit coupling or a Hubbard U."}, "values": {"volume_Å3_per_atom": 22.72, "density_g_per_cm3": 3.72, "formation_energy_eV_per_atom": -0.608, "cohesive_energy_eV_per_atom": 4.01, "band_gap_eV": 1.75, "least_direct_gap_eV": 2.66, "magnetic_order": "none"}, "structure": {"cell": {"a": 5.665}, "sites": [["Al", "4a", 0, 0, 0], ["As", "4c", 0.25, 0.25, 0.25]], "relaxed_in": "r²SCAN+rVV10", "starting_structure": "a measured one from the Crystallography Open Database", "before_relaxation": {"space_group": "F-43m", "cell": {"a": 5.661}, "sites": [["Al", "4a", 0, 0, 0], ["As", "4c", 0.25, 0.25, 0.25]]}}, "measured": ["Measured at an unlisted temperature: a = 5.661 Å (Leszczynski et al., Crystal Research and Technology 27, 97, 1992; COD 1540257). The relaxed volume is 0.2% larger."], "notes_on_the_results": {"notes": ["Relaxed AlAs: space group F-43m, 2 atoms in the primitive cell, 22.72 Å³ per atom, 3.72 g/cm³", "Neighbours: Al has 4 As at 2.45 Å [AlAs₄ tetrahedron]. As has 4 Al at 2.45 Å.", "Formation energy: −0.608 eV per atom, from fcc Al (space group Fm-3m) and grey As (space group R-3m).", "Magnetism: no moments survive from a start with parallel spins.", "Band gap (r²SCAN+rVV10): 1.75 eV, indirect, from Γ to X. The least direct gap is 2.66 eV, at Γ."]}, "run_times": {"this_calculation": ["r²SCAN+rVV10 single point, 2 runs (2 atoms): 2 s (9×9×9 k-mesh) and 4 s (6×6×6 k-mesh, spin-polarised) on 4 vCPUs (Intel Xeon).", "r²SCAN+rVV10 relaxation (2 atoms, 6×6×6 k-mesh, 4 steps): 4 s on 4 vCPUs (Intel Xeon).", "r²SCAN+rVV10 single point with band energies, 4 runs (2 atoms, 6×6×6 k-mesh): from 2 s (bands at 12 k-points) to 4 s (bands at 52 k-points) on 4 vCPUs (Intel Xeon), summing to 10 s.", "Together these used 80 vCPU-seconds."]}}